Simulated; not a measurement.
{"formula": "C16H8O3", "space_group": "P-1", "property": "band gap", "method": {"name": "HSE06, without phonons or spin–orbit coupling, but for the values that name the coupling", "program": "dft", "known_error": ""}, "notes": ["HSE06's band edges were sought on its k-mesh, at points where the ground state's bands lie at or near their edges, and where its own levels pointed to a narrower gap. So a place that symmetry doesn't fix is usually taken from those bands, and is only rough.", "Coordinates of k are in the reciprocal axes of the conventional cell."], "values": {"band_gap_eV": 2.75, "gap_type": "indirect, but nearly direct", "valence_top_at": "zone-boundary point k = (0, 0.5, 0)", "conduction_bottom_at": "zone-boundary point k = (0, 0.5, 0.5)", "least_direct_gap_eV": 2.76, "least_direct_gap_at": "near k = (0, 0.5, 0.33)", "band_gap_with_spin_orbit_eV": 2.75}, "structure": {"cell": {"a": 6.926, "b": 7.253, "c": 11.313, "alpha": 87.85, "beta": 78.6, "gamma": 82.28}, "sites": [["C", "2i", 0.0176, 0.1385, 0.2141], ["C", "2i", 0.091, 0.5937, 0.2128], ["C", "2i", 0.1017, 0.3062, 0.7614], ["C", "2i", 0.1622, 0.7344, 0.6099], ["C", "2i", 0.1762, 0.779, 0.8089], ["C", "2i", 0.183, 0.2602, 0.6404], ["C", "2i", 0.2155, 0.2564, 0.8503], ["C", "2i", 0.254, 0.5035, 0.2037], ["C", "2i", 0.2539, 0.7708, 0.9131], ["C", "2i", 0.2863, 0.701, 0.702], ["C", "2i", 0.3755, 0.1718, 0.6095], ["C", "2i", 0.4065, 0.1636, 0.8179], ["C", "2i", 0.4441, 0.4039, 0.2008], ["C", "2i", 0.4447, 0.6791, 0.9065], ["C", "2i", 0.4757, 0.6087, 0.6934], ["C", "2i", 0.4883, 0.123, 0.6978], ["H", "2i", 0.0932, 0.2968, 0.5727], ["H", "2i", 0.1534, 0.2908, 0.9438], ["H", "2i", 0.1721, 0.8358, 0.9959], ["H", "2i", 0.3606, 0.9455, 0.3262], ["H", "2i", 0.4379, 0.1425, 0.5156], ["H", "2i", 0.4402, 0.4561, 0.389], ["H", "2i", 0.4944, 0.1211, 0.8858], ["H", "2i", 0.4882, 0.3312, 0.0145], ["O", "2i", 0.0182, 0.1661, 0.3361], ["O", "2i", 0.1608, 0.0604, 0.1492], ["O", "2i", 0.1941, 0.6906, 0.5062]], "relaxed_in": "r²SCAN+rVV10", "starting_structure": "a measured one from the Crystallography Open Database"}, "ground_state": {"method": "r²SCAN+rVV10", "program": "dft", "energy_above_hull_meV_per_atom": 292, "band_gap_eV": 2.12, "magnetic_order": "none"}, "notes_on_the_results": {"notes": ["At their nearest, the two edges' k-points lie 0.28 Å⁻¹ apart.", "Spin–orbit coupling doesn't change the gap in r²SCAN on this structure, and so is taken not to change HSE06's.", "The remaining notes are on the crystal's structure and ground state.", "Its volume ends 7% smaller than in the measured structure from which it began. The calculation leaves out thermal and zero-point expansion."]}, "run_times": {"this_property": ["HSE06 single point with band energies (54 atoms, 24 k-points, bands at 8 k-points): 39 s on 32 vCPUs (AMD EPYC).", "r²SCAN single point, 2 runs (54 atoms): 11 s (80 k-points) and 26 s (24 k-points) on 16 vCPUs.", "r²SCAN single point with band energies, 3 runs (54 atoms, 24 k-points): from 18 s (bands at 103 k-points) to 20 s (bands at 81 k-points) on 16 vCPUs, summing to 56 s.", "r²SCAN+SOC single point with band energies (54 atoms, 24 k-points, with a search for the band edges over many further k-points): 24 s on 16 vCPUs (AMD EPYC).", "Together these used 52 vCPU-minutes.", "Of these, the runs added for a study of the band edges with spin–orbit coupling (methods run: r²SCAN, r²SCAN+SOC) used 31 vCPU-minutes.", "A calculation may also rest on runs that weren't added for it."]}}